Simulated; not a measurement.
{"formula": "CuZnAs2O7", "space_group": "P2_1/c", "property": "band gap", "method": {"name": "HSE06, without phonons or spin–orbit coupling", "program": "dft", "known_error": "In our tests on nine magnetic oxides of copper, HSE06's gap was always wider than the measured one, by 1.4 eV on average."}, "notes": ["HSE06's band edges were sought on its k-mesh, at points where the ground state's bands lie at or near their edges, and where its own levels pointed to a narrower gap. So a place that symmetry doesn't fix is usually taken from those bands, and is only rough.", "Excitations within a partly filled d shell can absorb light far below this gap.", "Coordinates of k are in the reciprocal axes of the conventional cell.", "The remaining notes are on the crystal's structure and ground state.", "r²SCAN can choose the wrong magnetic order, or give one to a crystal that really has none."], "caution": "The crystal's structure or ground state is in some doubt; see the notes after the results.", "values": {"band_gap_eV": 4.22, "gap_type": "indirect", "valence_top_at": "zone-boundary point k = (0.5, 0, 0)", "conduction_bottom_at": "near k = (0.32, 0.5, −0.15)", "least_direct_gap_eV": 4.31, "least_direct_gap_at": "zone-boundary point k = (0.5, 0, 0)", "sizes_of_the_largest_moments_within_atomic_spheres_μB": {"Cu": 0.78}}, "structure": {"cell": {"a": 7.123, "b": 8.395, "c": 9.587, "beta": 112.07}, "sites": [["Cu", "4e", 0.206, 0.0648, 0.3371], ["Zn", "4e", 0.2667, 0.0646, 0.8933], ["As", "4e", 0.0411, 0.7262, 0.9699], ["As", "4e", 0.4544, 0.7377, 0.2672], ["O", "4e", 0.0016, 0.0757, 0.6538], ["O", "4e", 0.0633, 0.5988, 0.3967], ["O", "4e", 0.1309, 0.2372, 0.448], ["O", "4e", 0.2677, 0.6607, 0.1055], ["O", "4e", 0.3441, 0.2471, 0.2856], ["O", "4e", 0.3979, 0.5857, 0.8158], ["O", "4e", 0.4842, 0.5958, 0.3965]], "relaxed_in": "r²SCAN", "starting_structure": "a calculated one from the Materials Project"}, "ground_state": {"method": "r²SCAN", "program": "dft", "energy_above_hull_meV_per_atom": 14, "band_gap_eV": 1.65, "magnetic_order": "antiferromagnetic"}, "notes_on_the_results": {"notes": ["The remaining notes are on the crystal's structure and ground state.", "The crystal's relaxation moved far from the starting structure."]}, "run_times": {"this_property": ["HSE06 single point with band energies (44 atoms, 20 k-points, bands at 8 k-points, spin-polarised): 4.8 min on 32 vCPUs (Intel Xeon)."]}}